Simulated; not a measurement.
{"formula": "La3CBr5", "space_group": "C2/c", "property": "relaxed structure and formation energy", "method": {"name": "r²SCAN+rVV10", "program": "dft"}, "notes": ["A learned potential took the relaxation's first steps, and DFT finished it. No distortion of lower symmetry was looked for, except any that an order of spins or orbitals brings, so the crystal may be unstable against one.", "The hull is built from a list of measured and predicted phases of these elements, in the same method. Most of those were relaxed by a learned potential and then loosely by DFT, which in a few left the potential's cell as it was.", "A label such as La1 counts that element's sites, in the structure's order.", "The formation energy is relative to double hcp La, graphite and solid Br₂.", "The gap of a halide in r²SCAN+rVV10 is typically 25 to 35% too narrow, by our tests."], "caution": "Some of these results are doubtful; see the notes after them.", "structure": {"cell": {"a": 14.189, "b": 10.874, "c": 14.583, "beta": 106.74}, "sites": [["La", "8f", 0.1398, 0.477, 0.4059], ["La", "8f", 0.1488, 0.1388, 0.1749], ["La", "8f", 0.1516, 0.1671, 0.9124], ["C", "8f", 0.2463, 0.359, 0.9208], ["Br", "4a", 0, 0, 0], ["Br", "4e", 0, 0.3032, 0.25], ["Br", "4e", 0, 0.642, 0.25], ["Br", "4e", 0, 0.9777, 0.25], ["Br", "8f", 0.0396, 0.3411, 0.019], ["Br", "8f", 0.2281, 0.1107, 0.4068], ["Br", "8f", 0.2392, 0.1231, 0.728]], "relaxed_in": "r²SCAN+rVV10", "before_relaxation": {"source": "a calculated one from the Materials Project", "space_group": "C2/c", "cell": {"a": 14.308, "b": 10.959, "c": 14.639, "beta": 106.78}, "sites": [["La", "8f", 0.1402, 0.4793, 0.4057], ["La", "8f", 0.1489, 0.1386, 0.1745], ["La", "8f", 0.1526, 0.1674, 0.9128], ["C", "8f", 0.2465, 0.3584, 0.9206], ["Br", "4a", 0, 0, 0], ["Br", "4e", 0, 0.3034, 0.25], ["Br", "4e", 0, 0.6418, 0.25], ["Br", "4e", 0, 0.9774, 0.25], ["Br", "8f", 0.0408, 0.3409, 0.0189], ["Br", "8f", 0.229, 0.1078, 0.4071], ["Br", "8f", 0.2403, 0.1228, 0.7277]]}}, "values": {"formation_energy_eV_per_atom": -1.905, "energy_above_hull_meV_per_atom": 0, "cohesive_energy_eV_per_atom": 4.99, "band_gap_eV": 2.45, "gap_is_direct": false, "least_direct_gap_eV": 2.52, "density_g_per_cm3": 5.11, "volume_Å3_per_atom": 29.92, "magnetic_order": "none", "dimensions_of_bonding": 3, "is_polar": false, "nearest_neighbours_Å": {"La–C": 2.31, "La–Br": 2.99}, "neighbours": {"La1": "1 C at 2.31 Å and 6 Br at 2.99 to 3.39 Å", "La2": "1 C at 2.32 Å and 7 Br at 3.13 to 3.26 Å", "La3": "2 C at 2.46 and 2.47 Å (84° apart) and 6 Br at 3.13 to 3.41 Å [LaC₂Br₆ square antiprism]", "C": "4 La at 2.31 to 2.47 Å", "Br1 and Br3": "4 La at 3.12 to 3.41 Å", "Br2 and Br7": "4 La at 3.13 to 3.31 Å", "Br4": "4 La (2 at 3.13 and 2 at 3.17 Å)", "Br5": "4 La at 3.15 to 3.39 Å", "Br6": "3 La (1 at 2.99, 1 at 3.22 and 1 at 3.26 Å)"}, "shortest_distances_of_other_pairs_Å": {"La–La": 3.67}, "lowest_mixture_of_other_formulas": [{"formula": "La4C2Br5", "space_group": "Immm", "share_of_atoms": 0.611, "formation_energy_eV_per_atom": -1.7, "structure_is_from": "the Materials Project"}, {"formula": "La2Br5", "space_group": "P2_1/m", "share_of_atoms": 0.389, "formation_energy_eV_per_atom": -2.213, "structure_is_from": "the Materials Project"}], "energy_above_that_mixture_meV_per_atom": -6}, "notes_on_the_results": {"notes": ["Through its 1 C and 6 Br, La1 shares a face with 1 La, edges with 6 La, and corners with 5 La. Through its 1 C and 7 Br, La2 shares faces with 2 La, edges with 6 La, and corners with 5 La. Through its 2 C and 6 Br, La3 shares faces with 3 La, edges with 5 La, and corners with 4 La.", "Learned potentials relaxed some other structures of this formula and put them higher, and DFT didn't calculate them, so one may still be lower. The nearest is in space group P-1, and is estimated to lie about 20 meV per atom higher.", "The relaxed crystal is itself among the listed phases, one from the Materials Project, and the Materials Project or the COD lists a sample in its space group.", "No moments survive from a start with parallel spins.", "The band gap is indirect, from Γ to the zone-boundary point k = (1, 0, 0). The least direct gap lies at the zone-boundary point k = (1, 0, 0). Here k is in the reciprocal axes of the conventional cell."], "on_the_method": {"known_error": "On compounds with a large volume per atom in our tests, it missed measured formation enthalpies by 0.06 eV per atom and volumes by 1.7% on average. Its competing phases and elements may have used any of our builds. Put on one zero, their energies agreed within 0.13 meV per atom in nine of ten, but about one magnetic run in fifty ended in another state."}}, "run_times": {"relaxation_and_ground_state": ["The learned potential PET-MAD, first guess at the structure, which DFT may not use (36 atoms): 14 s on 4 vCPUs (AMD EPYC).", "r²SCAN+rVV10 single point, 2 runs (36 atoms): 14 s (15 k-points, spin-polarised) and 24 s (48 k-points) on 16 vCPUs (AMD EPYC).", "r²SCAN+rVV10 relaxation (36 atoms, 15 k-points, 5 steps): 21 s on 16 vCPUs (AMD EPYC).", "r²SCAN+rVV10 single point with band energies, 2 runs (36 atoms, 15 k-points): 27 s (bands at 23 k-points) and 32 s (bands at 34 k-points) on 16 vCPUs (AMD EPYC).", "Together these used 32 vCPU-minutes."]}}